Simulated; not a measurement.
{"material": "amorphous SiO₂/largely crystalline HfO₂ with an oxide layer of 50% Ba and 50% Li", "family": "dipole layers between amorphous silica and largely crystalline hafnia", "design": {"dopant": "Li", "codopant": "Ba", "share": 50}, "added_cations_1e14_per_cm2": {"Ba": 3.63, "Li": 3.63}, "method": "Learned potentials made this structure. NEP89 quenched the two films, and PET-MAD relaxed them, and then, with every mass set to 25 u, melted the middle of the stack at 5000 K, held it at 3200 K for 4.5 ps, cooled it to 1400 K in 9 ps and then to 100 K, and relaxed it. r²SCAN at 500 eV (PAW, Γ point, dipole correction) then relaxed it for up to 12 steps, towards 0.12 eV/Å. Atoms tagged 0 stayed where the potentials put them, and those tagged 2 moved as one body. The undoped stacks' and crystalline oxides' values were calculated beforehand in the DFT code, with the same PAW files. A threshold shift is the vacuum step of a blank, which is the same stack with a layer of HfO₂, less this stack's.", "check_against_measurements": "This method missed its check: for six elements, differences between mean shifts were 0.32 V off, where 0.25 was allowed and predicting no change gives 0.44. That supports a large change's direction, and not its size. The other quantities are unchecked. No measured shift was compared for Ba. No measured shift was compared for Li.", "limits": "There is no silicon channel, gate metal or fixed charge, and the layer was put at the interface by hand. The potentials have no explicit long-range electrostatics. PET-MAD's energies favour large dipoles more than r²SCAN's do, so it probably exaggerates differences between layers. The slab's free faces can set its gap. The melt's height is fixed by an assumed volume for each oxide, which the added thickness mostly repeats.", "note": "This is one small glass. Its step scatters from glass to glass by 0.6 to 1.2 V, depending on the layer, so only the mean of many is a prediction. A state's shares are as the DFT code divides it among the atoms, and another division would give other shares.", "zero_of_the_shifts": "The blank only adds HfO₂ to HfO₂, which should shift nothing, yet its vacuum step lies 0.26 ± 0.05 V from that of the stack with no layer, for an unknown cause. So the zero of these shifts is unsure by about that much, and those from the blank were mostly more negative than the measured ones.", "threshold_shift_of_all_cells_V": {"mean": -1.158, "standard_error": 0.077, "cells": 126, "mean_from_the_stack_with_no_layer": -0.893}, "r2SCAN": {"vacuum_step_hafnia_less_silica_eV": -1.753, "slab_gap_eV": 3.712, "highest_filled_state_shares": {"O": 0.94, "Si": 0.04, "Hf": 0.0, "Li": 0.0, "Ba": 0.02}, "lowest_empty_state_shares": {"O": 0.39, "Si": 0.0, "Hf": 0.61, "Li": 0.0, "Ba": 0.0}, "threshold_shift_V": -0.072, "largest_force_left_eV_per_angstrom": 0.783, "dopants": {"Ba": {"effective_coordination_number": 5.27, "oxygen_bond_angstrom": 2.701, "share_of_its_oxygens_on_Si": 0.59, "share_of_its_oxygens_on_Hf": 0.5}, "Li": {"effective_coordination_number": 2.82, "oxygen_bond_angstrom": 1.875, "share_of_its_oxygens_on_Si": 0.4, "share_of_its_oxygens_on_Hf": 0.7}}, "Si_O_Si_bridges": 43, "oxygens_on_one_Si": 10, "O_O_bonds": 0}, "structure_from_the_learned_potentials": {"cell_angstrom": [10.5, 10.5, 29.0], "elements": "O Si O O O O O O Si Si O O O Si O O O Si O O Si O O O Si Si O Si Si Si Si O O O O O O Si Si O Si O Si O O O O O Si Si O O O Si O O O Si O O Si O Si O O Si Si O O O O O Hf O O O Hf O O O O O O O O O Hf O Hf O O O O O O O Hf O O O O O Hf O Hf O O O Hf O Hf Hf Hf O O O Hf O Hf Hf O O O Hf Hf O Hf O Hf O O Hf O O O Hf O Hf Hf Hf O Hf O O O O Li O Li Ba O O Li Ba Ba Ba O Li", "tags": "11000011000111110101000110110001100010001001010111000100100101010110100021211122221122221212212211122111121222221212111121122122212211111212211111111111111111", "positions_angstrom": [[9.73, 6.523, 12.192], [0.812, 1.088, 9.607], [7.84, 9.416, 5.953], [8.157, 5.403, 7.742], [1.144, 0.239, 6.199], [3.814, 4.537, 5.94], [6.778, 8.76, 10.52], [6.823, 0.935, 9.969], [5.002, 1.686, 6.475], [2.759, 5.348, 6.902], [5.724, 2.92, 5.729], [4.685, 1.662, 12.513], [4.66, 10.2, 10.541], [4.533, 0.03, 12.204], [7.192, 4.813, 12.299], [5.807, 7.082, 12.386], [7.448, 3.324, 9.25], [10.492, 5.497, 11.117], [1.737, 1.59, 8.321], [3.246, 9.884, 12.836], [8.158, 5.497, 6.114], [0.932, 2.723, 6.001], [3.029, 6.828, 6.321], [9.33, 4.994, 10.076], [9.661, 8.153, 12.002], [9.995, 9.21, 9.005], [9.77, 8.507, 10.423], [1.093, 2.825, 11.887], [6.322, 9.556, 6.519], [4.019, 7.942, 6.937], [8.679, 4.283, 8.792], [5.358, 5.736, 10.271], [1.257, 6.164, 10.501], [1.177, 5.092, 6.801], [6.14, 9.698, 8.136], [0.122, 8.522, 5.956], [0.326, 4.256, 12.182], [4.744, 5.787, 8.799], [5.435, 4.437, 6.184], [9.903, 0.354, 9.054], [5.858, 5.495, 11.838], [5.652, 0.36, 5.858], [0.051, 3.935, 6.579], [4.666, 4.452, 12.45], [9.838, 3.474, 7.974], [5.07, 2.97, 10.309], [8.956, 8.503, 7.992], [1.573, 0.078, 10.563], [2.117, 10.412, 17.476], [6.211, 2.32, 9.369], [4.578, 7.365, 8.373], [5.369, 8.294, 6.105], [9.338, 4.465, 5.625], [6.655, 8.468, 12.131], [8.583, 6.984, 5.714], [2.973, 9.179, 6.846], [0.361, 2.37, 10.502], [1.333, 9.26, 6.803], [5.412, 1.902, 8.02], [0.956, 1.886, 13.165], [9.041, 8.372, 6.37], [5.871, 9.735, 12.816], [1.845, 1.586, 6.702], [8.18, 8.471, 12.676], [5.596, 4.886, 7.746], [4.247, 3.031, 11.694], [6.099, 10.004, 9.732], [3.397, 1.702, 6.292], [0.312, 8.875, 12.817], [3.217, 5.222, 8.485], [0.969, 8.95, 8.36], [6.674, 5.241, 5.485], [6.457, 7.816, 23.089], [9.19, 8.061, 17.677], [10.413, 6.078, 23.462], [1.14, 2.411, 19.448], [7.503, 9.509, 17.863], [1.4, 6.574, 16.212], [2.355, 9.574, 23.509], [5.16, 9.565, 23.458], [2.673, 4.319, 21.685], [10.454, 4.33, 21.499], [4.018, 9.537, 19.953], [6.801, 7.412, 18.317], [2.355, 6.068, 23.503], [7.929, 0.82, 21.698], [6.455, 0.817, 23.085], [7.601, 9.57, 23.515], [10.451, 4.094, 19.339], [10.46, 0.821, 21.502], [6.294, 0.802, 17.655], [10.405, 2.581, 23.453], [2.679, 0.819, 21.694], [2.984, 2.71, 15.961], [5.21, 7.811, 21.5], [7.932, 7.824, 21.704], [4.323, 8.448, 16.082], [1.064, 1.134, 17.259], [3.449, 0.71, 18.039], [5.203, 4.316, 21.493], [2.349, 2.573, 23.504], [3.91, 2.604, 19.744], [5.129, 0.813, 19.329], [7.163, 2.668, 15.938], [2.591, 2.753, 17.871], [10.462, 7.835, 21.509], [9.156, 2.491, 19.805], [7.926, 4.325, 21.692], [3.793, 6.068, 21.976], [7.596, 2.57, 23.504], [9.044, 6.074, 21.988], [1.206, 4.322, 23.082], [2.611, 6.119, 17.543], [5.208, 0.812, 21.497], [9.177, 4.083, 17.774], [5.158, 6.061, 23.454], [5.262, 7.912, 19.46], [8.83, 0.7, 17.807], [10.369, 7.88, 19.319], [8.177, 5.977, 17.651], [5.154, 2.569, 23.451], [1.256, 9.625, 18.687], [2.556, 9.537, 16.191], [1.211, 7.824, 23.092], [1.206, 0.823, 23.087], [4.377, 6.084, 19.863], [3.795, 9.569, 21.981], [7.601, 6.067, 23.513], [9.039, 2.574, 21.979], [6.391, 2.518, 19.448], [10.411, 9.582, 23.473], [3.79, 2.57, 21.974], [4.131, 6.591, 15.772], [6.478, 9.645, 19.538], [3.876, 7.942, 17.948], [7.677, 2.541, 17.835], [8.394, 6.058, 15.778], [6.451, 4.318, 23.081], [10.348, 0.84, 19.19], [9.048, 9.574, 21.993], [2.68, 7.822, 21.697], [5.208, 4.224, 19.353], [1.434, 4.469, 18.052], [9.394, 6.063, 19.654], [2.668, 3.089, 11.509], [1.59, 6.961, 19.099], [2.582, 8.498, 19.418], [9.364, 9.598, 19.888], [1.9, 1.869, 14.747], [4.989, 4.181, 15.314], [3.948, 4.385, 17.783], [6.194, 9.167, 16.278], [1.38, 0.015, 12.5], [10.279, 7.987, 15.201], [8.836, 4.188, 14.033], [2.522, 8.258, 10.732], [6.676, 4.639, 18.034], [6.347, 0.909, 15.805]]}, "structure_after_r2SCAN": {"cell_angstrom": [10.5, 10.5, 29.0], "elements": "O Si O O O O O O Si Si O O O Si O O O Si O O Si O O O Si Si O Si Si Si Si O O O O O O Si Si O Si O Si O O O O O Si Si O O O Si O O O Si O O Si O Si O O Si Si O O O O O Hf O O O Hf O O O O O O O O O Hf O Hf O O O O O O O Hf O O O O O Hf O Hf O O O Hf O Hf Hf Hf O O O Hf O Hf Hf O O O Hf Hf O Hf O Hf O O Hf O O O Hf O Hf Hf Hf O Hf O O O O Li O Li Ba O O Li Ba Ba Ba O Li", "tags": "11000011000111110101000110110001100010001001010111000100100101010110100021211122221122221212212211122111121222221212111121122122212211111212211111111111111111", "positions_angstrom": [[9.777, 6.519, 12.165], [0.818, 1.085, 9.588], [7.84, 9.416, 5.953], [8.157, 5.403, 7.742], [1.144, 0.239, 6.199], [3.814, 4.537, 5.94], [6.804, 8.722, 10.462], [6.802, 0.919, 9.98], [5.002, 1.686, 6.475], [2.759, 5.348, 6.902], [5.724, 2.92, 5.729], [4.683, 1.666, 12.526], [4.665, 10.156, 10.613], [4.686, 0.044, 12.247], [7.318, 4.943, 12.138], [5.805, 7.125, 12.375], [7.448, 3.324, 9.25], [10.497, 5.478, 11.089], [1.737, 1.59, 8.321], [3.54, 9.851, 13.146], [8.158, 5.497, 6.114], [0.932, 2.723, 6.001], [3.029, 6.828, 6.321], [9.325, 5.013, 10.058], [9.727, 8.118, 11.95], [9.995, 9.21, 9.005], [9.767, 8.468, 10.388], [1.099, 2.856, 11.801], [6.322, 9.556, 6.519], [4.019, 7.942, 6.937], [8.679, 4.283, 8.792], [5.369, 5.768, 10.252], [1.236, 6.182, 10.456], [1.177, 5.092, 6.801], [6.14, 9.698, 8.136], [0.122, 8.522, 5.956], [0.333, 4.265, 12.161], [4.744, 5.787, 8.799], [5.435, 4.437, 6.184], [9.903, 0.354, 9.054], [5.927, 5.534, 11.783], [5.652, 0.36, 5.858], [0.051, 3.935, 6.579], [4.741, 4.483, 12.407], [9.838, 3.474, 7.974], [5.086, 2.961, 10.319], [8.956, 8.503, 7.992], [1.59, 0.109, 10.58], [1.273, 11.391, 16.89], [6.216, 2.312, 9.362], [4.578, 7.365, 8.373], [5.369, 8.294, 6.105], [9.338, 4.465, 5.625], [6.717, 8.457, 12.071], [8.583, 6.984, 5.714], [2.973, 9.179, 6.846], [0.397, 2.427, 10.409], [1.333, 9.26, 6.803], [5.412, 1.902, 8.02], [0.947, 1.834, 12.988], [9.041, 8.372, 6.37], [6.08, 9.811, 12.726], [1.845, 1.586, 6.702], [8.244, 8.448, 12.618], [5.596, 4.886, 7.746], [4.273, 3.057, 11.703], [6.099, 9.983, 9.727], [3.397, 1.702, 6.292], [0.342, 8.931, 12.728], [3.217, 5.222, 8.485], [0.969, 8.95, 8.36], [6.674, 5.241, 5.485], [5.63, 8.632, 22.657], [8.319, 8.876, 17.337], [9.586, 6.894, 23.031], [0.314, 3.164, 18.865], [6.621, 10.316, 17.404], [0.433, 6.894, 15.58], [1.528, 10.39, 23.078], [4.333, 10.381, 23.027], [1.847, 5.134, 21.254], [9.627, 5.145, 21.067], [3.106, 10.344, 19.505], [5.955, 8.215, 17.907], [1.529, 6.884, 23.072], [7.103, 1.635, 21.266], [5.629, 1.633, 22.654], [6.775, 10.386, 23.084], [9.703, 4.896, 18.877], [9.634, 1.637, 21.07], [5.501, 1.644, 17.237], [9.579, 3.397, 23.021], [1.852, 1.635, 21.263], [2.67, 3.546, 15.549], [4.384, 8.627, 21.069], [7.105, 8.64, 21.273], [3.473, 9.377, 15.347], [0.448, 2.193, 16.439], [2.627, 1.535, 17.577], [4.376, 5.131, 21.061], [1.523, 3.389, 23.073], [3.058, 3.468, 19.272], [4.286, 1.618, 18.874], [6.53, 3.496, 15.587], [1.893, 3.636, 17.366], [9.635, 8.651, 21.078], [8.331, 3.339, 19.403], [7.099, 5.141, 21.261], [2.967, 6.884, 21.544], [6.77, 3.386, 23.072], [8.217, 6.89, 21.557], [0.379, 5.138, 22.651], [1.816, 6.951, 16.86], [4.382, 1.628, 21.066], [8.448, 4.898, 17.335], [4.332, 6.877, 23.023], [4.328, 8.712, 18.956], [8.041, 1.5, 17.425], [9.537, 8.704, 18.922], [7.38, 6.82, 17.298], [4.328, 3.385, 23.02], [0.336, 10.66, 18.072], [1.67, 10.389, 15.683], [0.385, 8.64, 22.661], [0.38, 1.638, 22.655], [3.5, 6.898, 19.471], [2.968, 10.385, 21.549], [6.775, 6.882, 23.082], [8.212, 3.39, 21.547], [5.523, 3.321, 19.045], [9.585, 10.398, 23.042], [2.963, 3.385, 21.543], [3.195, 7.485, 15.218], [5.571, 10.447, 19.064], [3.089, 8.767, 17.381], [6.888, 3.349, 17.485], [7.562, 6.872, 15.432], [5.625, 5.134, 22.649], [9.473, 1.642, 18.847], [8.221, 10.39, 21.561], [1.853, 8.637, 21.266], [4.375, 5.068, 18.933], [0.751, 5.339, 17.724], [8.653, 6.871, 19.225], [2.7, 3.148, 11.491], [0.681, 8.017, 18.208], [1.77, 9.5, 18.525], [8.53, 10.407, 19.492], [1.62, 2.421, 14.542], [4.584, 5.239, 15.045], [3.21, 5.348, 17.333], [5.314, 9.998, 15.847], [1.207, 0.097, 12.459], [9.634, 8.864, 15.065], [8.836, 4.886, 14.224], [2.509, 8.224, 10.685], [5.934, 5.437, 17.703], [5.513, 1.881, 15.372]]}, "run_times": ["melt and quench of 2 cells with the learned potential PET-MAD, 64 runs (158 atoms): 1,966 to 4,964 s each on 4 vCPUs (AMD EPYC, Intel Xeon).", "r²SCAN relaxation, 126 runs (158 atoms): 101 to 1,729 s each on 16 vCPUs (AMD EPYC, Intel Xeon).", "HSE06 single point, 4 runs (158 atoms): 410 to 620 s each on 16 vCPUs (AMD EPYC)."]}